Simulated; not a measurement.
{"formula": "K2NaPdF6", "space_group": "I4/mmm", "property": "orbital make-up of the electronic states", "method": {"name": "r²SCAN, with Löwdin's projections of the states", "program": "our DFT code", "known_error": "In our tests on 61 crystals, our DFT code and VASP agreed within 0.05 eV on a centre and 1 point on a share nine times in ten, but another choice of orbitals often changes a share by 10 to 60% of itself, and typically moves a centre by 0.1 eV, or by 0.3 for an early metal's d and 0.7 for a metal's p."}, "notes": ["Our DFT code projects the states on free atoms' orbitals, made orthogonal by Löwdin's method, and our own script averages over energy, so counts and shares are approximate.", "A shell's centre is the mean energy of the middle 80% of its filled states, over all its element's atoms, and its marks are the means around their 10% and 90% points. Its count includes its share of the bonds, so a formally empty shell has one too.", "What a shell has below the lowest energy that is counted, as in the 2s bands of N, O and F, is left out, so its count can be short.", "Energies are from the valence-band top, and states are counted down to −12 eV, or −17 for K 3p. A shell may have gaps between its marks, so its centre is a mean and needn't be a level. Weight in a distant band can pull a mark far out, and the centre too.", "The shares of the highest filled and the lowest empty state are means over any states that are degenerate with them. Those within 0.3 eV can differ, since a flatter band nearby can outweigh that state.", "The rest of the states lies in shells that aren't named, such as most elements' outer s, or in no orbital, as between the atoms. Most metals' empty p shells aren't projected on, so their neighbours' counts and shares take in part of that weight.", "The remaining notes are on the crystal's structure and ground state.", "r²SCAN can choose the wrong magnetic order, or give one to a crystal that really has none."], "caution": "The crystal's structure or ground state is in some doubt; see the notes after the results.", "values": {"filled_shells": {"K 3p": {"electrons_per_atom": 6.0, "centre_eV": -12.19, "lower_mark_eV": -12.2, "upper_mark_eV": -12.1}, "Pd 4d": {"electrons_per_atom": 7.9, "centre_eV": -3.29, "lower_mark_eV": -6.3, "upper_mark_eV": -1.0}, "F 2p": {"electrons_per_atom": 5.7, "centre_eV": -3.82, "lower_mark_eV": -5.7, "upper_mark_eV": -2.2}}, "shares_within_0.3_eV_of_the_valence_band_top_percent": {"Pd 4d": 50, "F 2p": 46, "the rest": 4}, "shares_within_0.3_eV_of_the_conduction_band_bottom_percent": {"Pd 4d": 55, "F 2p": 39, "the rest": 5}, "shares_of_the_highest_filled_state_percent": {"Pd 4d": 49, "F 2p": 47, "the rest": 4}, "shares_of_the_lowest_empty_state_percent": {"Pd 4d": 58, "F 2p": 35, "the rest": 8}}, "structure": {"cell": {"a": 5.857, "c": 8.699}, "sites": [["K", "4d", 0, 0.5, 0.25], ["Na", "2a", 0, 0, 0], ["Pd", "2b", 0, 0, 0.5], ["F", "4e", 0, 0, 0.2516], ["F", "8h", 0.2641, 0.2641, 0]], "relaxed_in": "r²SCAN", "starting_structure": "a calculated one from the Materials Project"}, "ground_state": {"method": "r²SCAN", "program": "our DFT code", "energy_above_hull_meV_per_atom": 0, "magnetic_order": "antiferromagnetic", "kind_of_order_is_decided_in_this_method": false}, "notes_on_the_results": {"notes": ["The highest energy at which K 3p holds most of the states is −12.07 eV, and the next band begins 5.10 eV above that.", "The remaining notes are on the crystal's structure and ground state.", "Learned potentials relaxed some other structures of this formula and put them higher, and DFT didn't calculate them, so one may still be lower.", "The magnetic order is undecided, since the lowest states are too close to rank with confidence.", "Without a U, the gap in r²SCAN of a compound with moments on an open d shell can be several times too narrow."]}, "run_times": {"this_property": ["Our DFT code, r²SCAN single point with density of states (20 atoms, 100 k-points, 700-point k-mesh for the density of states, spin-polarised): 63 s on 16 vCPUs (Intel Xeon)."]}}